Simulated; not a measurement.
{"formula": "Ca4Al2Si2O11", "space_group": "C2", "property": "point defect", "of": {"defect": "F on O's site", "site": ["O", "4c", 0.2249, 0.2251, 0.9906]}, "method": {"name": "r²SCAN supercell at one k-point, searched from several starting structures in PBEsol, corrected for its size, and set against HSE06's band edges", "program": "VASP 6.6.1, with our DFT code for the band edges and the permittivity, and pydefect 0.10.1 for the correction"}, "notes": ["Only the nearest neighbours are listed, so longer bonds may be left out.", "The remaining notes are on the crystal's structure and ground state.", "The gap in r²SCAN is typically 20 to 30% too narrow, by our tests."], "caution": "Some of these results are doubtful; see the notes after them.", "structure": {"cell": {"a": 9.146, "b": 5.206, "c": 9.125, "beta": 109.52}, "sites": [["Ca", "2a", 0, 0, 0], ["Ca", "2b", 0, 0.5685, 0.5], ["Ca", "4c", 0.2382, 0.5061, 0.2215], ["Al", "4c", 0.1277, 0.507, 0.8793], ["Si", "4c", 0.1095, 0.0157, 0.3389], ["O", "2a", 0, 0.5334, 0], ["O", "4c", 0.0163, 0.7931, 0.7535], ["O", "4c", 0.0203, 0.2893, 0.2812], ["O", "4c", 0.1662, 0.9541, 0.5193], ["O", "4c", 0.2249, 0.2251, 0.9906], ["O", "4c", 0.2483, 0.9957, 0.2622]], "relaxed_in": "r²SCAN", "starting_structure": "a calculated one from the Materials Cloud three-dimensional crystals database, as copied in the data set Massive Atomic Diversity"}, "values": {"stable_charges": null, "transition_levels": null, "formation_energy_with_fermi_level_at_valence_band_top_eV": null, "formation_energy_with_fermi_level_in_mid_gap_eV": null}, "ground_state": {"method": "r²SCAN", "program": "our DFT code", "energy_above_hull_meV_per_atom": 34, "magnetic_order": "none"}, "notes_on_the_results": {"notes": ["Charges from +1 to −3 were calculated, in a supercell of 76 atoms whose images lie 10.4 Å apart. There, at one mean-value k-point, away from Γ, VASP relaxed 21 defect structures with PBEsol, and then, with r²SCAN, the best at each charge that the defect held. A relaxation stops, often at its first step in the second functional, once it is predicted to gain under 4 meV more in the first or 8 meV in the second, and that gain is counted. One that runs out of steps may have up to 50 meV left. The size correction (after Kumagai and Oba) uses a static permittivity of 11.6 to 19.1 by axis. Of three sites it is on the one that is lowest at a charge of +1, by 0.55 and 1.03 eV in PBEsol. Its other charges were started only there, and on another site its levels may differ. Of the six sites that O has, only three were calculated.", "The band edges are HSE06's, by our DFT code, 6.6 eV apart. Aligned by the mean electrostatic potential, HSE06's valence-band top lies 0.82 eV below r²SCAN's, and its conduction-band bottom 0.19 eV above r²SCAN's, whose gap is 5.56 eV with the supercell's settings. Unless it is said below, a deep level stays put while those edges move, so its depth changes by that edge's shift.", "The defect's levels aren't settled, since at a charge of −2 and −3 the whole cell rearranged. Started from the same rearrangement, the perfect supercell gains nothing that matters in PBEsol, so the rearrangement is the defect's own, and reaches too far for this cell.", "The study goes on without counting those runs of the defect, so none of the numbers below is settled. That leaves no calculated state at a charge of −2 and −3, though one there may be stable. It may lie far lower, so any formation energy below may be far too high, and any charge beyond those that were calculated is a guess. As the Fermi level rises through the gap, the defect's charge goes from +1 to −1. (+1/−1) isn't settled: at a charge of 0, the search for a trapped electron found only one that has at most a quarter of its orbital on any one atom, and whose depth this method can't give. Such a carrier can still be a small polaron that one atom shares with its neighbours. By r²SCAN or r²SCAN+rVV10, with the self-interaction taken out, most that we examined had over two thirds of their orbital on seven atoms. Whatever that state's energy, the charges +1 and −1 cross 5.48 eV above the valence-band top and 1.09 eV below the conduction-band bottom, so the donor level is at least that deep. The charge of −1 may not be stable at all, since the state at a charge of 0 may lie lower.", "At a charge of +1, it has 2 Al at 1.93 to 2.03 Å and 3 Ca at 2.36 to 2.68 Å, where O had 2 Al at 1.85 Å and 3 Ca at 2.37 to 2.53 Å. At a charge of −1, it has 2 Al at 2.03 Å and 3 Ca at 2.43 to 2.50 Å, where O had 2 Al at 1.85 Å and 3 Ca at 2.37 to 2.53 Å, and one O atom has moved 1.2 Å off its site.", "Formation energy, not settled: 0.06 eV with the Fermi level in mid-gap (−3.22 eV at the valence-band top and 1.17 eV at the conduction-band bottom), under the conditions of growth that favour the defect most, with chemical potentials, counted from the elements at 0 K, of −5.49 eV for F and −4.93 eV for O, in equilibrium with elemental Si, solid Ca₂SiO₄ from the Materials Project, solid Ca₂Al₂SiO₇ from the Materials Project, solid CaAl₂O₄ from the Materials Project and solid Ca₄Si₂O₇F₂ from the Materials Project. Where the energy is below zero, the defect would form until it had moved the Fermi level. These energies put the crystal 34 meV per atom above its competing phases of other formulas, so it is taken as level with them, which narrows the chemical potentials' range or fixes them.", "At a charge of −1, −2 and −3 at least one starting structure didn't settle, or rearranged the whole cell, and is left out.", "These further numbers aren't settled. States at a charge of −2 and −3 aren't counted, since the whole cell rearranged. A state at a charge of 0 isn't counted, since a carrier might trap itself more deeply. If they are counted, then by r²SCAN's own states, at +1, 0, −1, −2 and −3, (−1/−3) lies 0.92 eV below the conduction-band bottom, the metastable (+1/0) lies 0.32 eV below the conduction-band bottom and the uncounted state at a charge of −2 misses being stable by 0.41 eV. At a charge of 0 the search for a trapped electron found one that is bound by 0.86 eV, but only 21% of it lies on its leading atom. The distortion that traps the electron costs 2.86 eV, so that its light would peak at 2.85 eV."], "on_the_method": {"known_error": "Twenty donors' levels were 0.15 eV from measured ones on average, but the seven deeper than 0.1 eV were 0.4 off and the worst 1.4; formation energies were 0.5 eV off for Schottky and Frenkel pairs, nearly all in halides, and a like calculation of neutral oxygen vacancies was 0.8 eV off."}}, "run_times": {"this_property": ["Our DFT code, r²SCAN single point (19 atoms, 64 k-points): 16 s on 4 vCPUs (AMD EPYC).", "Our DFT code, HSE06 single point with band energies (19 atoms, 24 k-points, bands at 1 k-point): 52 s on 16 vCPUs (AMD EPYC).", "Our DFT code, r²SCAN single point with band energies (19 atoms, 98 k-points, bands at 4 k-points): 20 s on 4 vCPUs (AMD EPYC).", "Our DFT code, r²SCAN DFPT Γ-point phonons, permittivity and Born charges with their ground state (19 atoms, 64 k-points, further k-points of its own for the field's response): 36 s on 16 vCPUs (AMD EPYC).", "pydefect, finite-size charge corrections, 29 runs: 2 to 6 s each on 4 vCPUs, summing to 89 s.", "Its runs, timed or not, include those on the perfect crystal, and any on an element, but not those behind its hull of competing phases."]}}